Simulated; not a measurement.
{"formula": "CaFeF5", "space_group": "C2/c", "property": "relaxed structure and formation energy", "method": {"name": "r²SCAN+U (U = 2.5 eV on Fe)", "program": "dft", "known_error": "On oxides and halides with a U in our tests, it missed measured formation enthalpies by 0.03 eV per atom and volumes by 1% on average. Its competing phases and elements may have used any of our builds. Put on one zero, their energies agreed within 0.13 meV per atom in nine of ten, but about one magnetic run in fifty ended in another state."}, "notes": ["The hull is built from a list of measured and predicted phases of these elements, in the same method. Most of those were relaxed by a learned potential and then loosely by DFT, which in a few left the potential's cell as it was.", "The energies of the metals with a U, and of O₂, F₂ and Cl₂, each have a shift that is fitted to measured formation enthalpies.", "In our tests on fluorides of Cr and Co, the method favoured the metal's higher valence by about 0.2 eV per metal atom, which bears on the energy above the hull.", "A label such as F1 counts that element's sites, in the structure's order.", "The formation energy is relative to fcc Ca, Fe's fitted energy and F₂'s fitted energy.", "The relaxed crystal is itself among the listed phases, one from the Materials Project.", "Its gap is called direct or indirect in the zone of the magnetic cell, which is twice as large as the crystal's primitive cell and folds its bands.", "In our tests on five chlorides and bromides, the gap in r²SCAN with a U was up to 1.5 eV too narrow. We have tested no fluoride, whose gap may be several eV too narrow.", "r²SCAN+U can choose the wrong magnetic order, or give one to a crystal that really has none."], "caution": "Some of these results are doubtful; see the notes after them.", "structure": {"cell": {"a": 9.028, "b": 6.488, "c": 7.647, "beta": 115.16}, "sites": [["Ca", "4e", 0, 0.4553, 0.25], ["Fe", "4a", 0, 0, 0], ["F", "4e", 0, 0.0783, 0.25], ["F", "8f", 0.0125, 0.2965, 0.9706], ["F", "8f", 0.2303, 0.022, 0.6191]], "relaxed_in": "r²SCAN+U (U = 2.5 eV on Fe)", "before_relaxation": {"source": "a calculated one from the Open Quantum Materials Database", "space_group": "C2/c", "cell": {"a": 8.56, "b": 6.172, "c": 7.396, "beta": 114.47}, "sites": [["Ca", "4e", 0, 0.461, 0.25], ["Fe", "4a", 0, 0, 0], ["F", "4e", 0, 0.0889, 0.25], ["F", "8f", 0.0672, 0.2995, 0.9897], ["F", "8f", 0.2261, 0.098, 0.6311]]}}, "values": {"formation_energy_eV_per_atom": -3.316, "energy_above_hull_meV_per_atom": 17, "band_gap_eV": 3.65, "gap_is_direct": true, "least_direct_gap_eV": 3.65, "density_g_per_cm3": 3.13, "volume_Å3_per_atom": 14.48, "magnetic_order": "antiferromagnetic", "kind_of_order_is_decided_in_this_method": true, "net_moment_μB_per_formula_unit": 0.0, "dimensions_of_bonding": 3, "is_polar": false, "nearest_neighbours_Å": {"Fe–F": 1.89, "Ca–F": 2.21}, "neighbours": {"Ca": "7 F at 2.21 to 2.45 Å [distorted CaF₇ pentagonal bipyramid]", "Fe": "6 F (2 at 1.89, 2 at 1.95 and 2 at 1.98 Å) [FeF₆ octahedron, angles 83 to 97°]", "F1": "2 Fe at 1.98 Å (150° apart) and 1 Ca at 2.45 Å", "F2": "1 Fe at 1.95 Å and 2 Ca at 2.30 and 2.42 Å", "F3": "1 Fe at 1.89 Å and 1 Ca at 2.21 Å"}, "shortest_distances_of_other_pairs_Å": {"Ca–Fe": 3.52, "Fe–Fe": 3.82, "Ca–Ca": 3.87}, "lowest_mixture_of_other_formulas": [{"formula": "FeF3", "space_group": "R-3c", "share_of_atoms": 0.571, "formation_energy_eV_per_atom": -2.638, "structure_is_from": "the Materials Project"}, {"formula": "CaF2", "space_group": "Fm-3m", "share_of_atoms": 0.429, "formation_energy_eV_per_atom": -4.259, "structure_is_from": "the Materials Project"}], "energy_above_that_mixture_meV_per_atom": 17}, "measured": ["Measured on CaFeF5 (P21/c): density 3.22 g/cm³.", "Measured on CaFeF5 (P21/c): volume 14.11 Å³/atom (diffraction)."], "notes_on_the_results": {"notes": ["DFT reaches this structure both by itself and after a learned potential has taken the relaxation's first steps. No distortion of lower symmetry was looked for, except any that an order of spins or orbitals brings, so the crystal may be unstable against one.", "The crystal's relaxation moved far from the starting structure.", "Through its 7 F, Ca shares edges with 2 Ca and 2 Fe, and corners with 4 Fe. Through its 6 F, Fe shares edges with 2 Ca, and corners with 4 Ca and 2 Fe (Fe–F–Fe 150°).", "Another structure of this formula, a measured one (COD 1534684) in space group P2_1/c, lies 2 meV per atom below the crystal, which counts as a tie, and its volume is about 2% smaller.", "Occupations of the d shells' natural orbitals, out of 1 for each spin, with U = 2.5 eV on Fe: Fe, majority 0.99 × 5 and minority 0.22, 0.18, 0.09 × 2, 0.06."]}, "run_times": {"relaxation_and_ground_state": ["The learned potential PET-OMat, first guess at the structure, which DFT may not use (14 atoms): 14 s on 4 vCPUs (AMD EPYC).", "r²SCAN+U single point, 13 runs: from 7 s (14 atoms, 32 k-points, light settings) to 46 s (14 atoms, 48 k-points, spin-polarised) on 4 vCPUs (AMD EPYC), summing to 3.8 min.", "r²SCAN+U single point, 5 runs (spin-polarised): from 10 s (28 atoms, 24 k-points, light settings) to 27 s (28 atoms, 105 k-points) on 16 vCPUs (AMD EPYC), summing to 78 s.", "r²SCAN+U relaxation, 3 runs (spin-polarised): from 12 s (14 atoms, 48 k-points, 5 steps) to 16 s (28 atoms, 24 k-points, 5 steps) on 16 vCPUs (AMD EPYC), summing to 42 s.", "r²SCAN+U single point with band energies, 3 runs (28 atoms, 105 k-points, spin-polarised): from 38 s (bands at 15 k-points) to 61 s (bands at 109 k-points) on 16 vCPUs (AMD EPYC), summing to 2.5 min.", "Together these used 89 vCPU-minutes."]}}